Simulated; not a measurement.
{"material": "Zn0.67Mg0.33O with Ga on 12.5% of the cation sites and compensating vacancies on 6.25% of the cation sites, stress-free", "series": ["Zn0.67Mg0.33O with 6 X on cation sites and 3 cation vacancies, in a cell of 48 formula units, stress-free: the element X changes", "Zn0.67Mg0.33O with 2n Ga on cation sites and n cation vacancies, in a cell of 48 formula units, stress-free: the number n changes"], "method": "Plane-wave PAW DFT in our DFT code, with static nuclei, in a neutral periodic cell of 48 formula units, Zn23Mg16Ga6O48. Structures were searched with the learned potential PET-MAD, which also proposed the steps, and relaxed on r²SCAN+rVV10's forces at the k-point (¼, ¼, ¼). Values in r²SCAN, PBEsol and LDA are each relaxed again in that functional, on its own lattice, and HSE06's are single points on the r²SCAN+rVV10 structures. Energies, gaps and charges are taken on four k-points that include Γ, after a search for lower electronic states, which also tries spin in the main method, and in the others if the gap is narrow. A gap is between the last filled and the first empty level there, a defect's included. The smooth cutoff is centred at 570 eV, or 510 eV in HSE06. The cell's size and c/a are free, and it keeps its hexagonal shape. The cations are in one fixed quasi-random arrangement. Coordinations are Hoppe's effective ones, with their weighted bond lengths. The dopants' and vacancies' sites aren't searched again in the reversed state, so it can differ in energy. Uniform reversal is a climbing elastic band on which the columns of atoms along c are held in step. The atoms are otherwise free. A barrier is its top over the starting state. That top wasn't tested for a second unstable direction, so a lower way may lie beside it. The polarisation is half the charge that a reversal moves along c, by Berry phases. Those phases, and the images' and the reversed state's energies, are at (¼, ¼, ¼). The steepest slope is the field along c at which the band's own path would run downhill throughout. Nothing is relaxed in a field, so it only estimates the intrinsic coercive field. Real films switch by nuclei and moving walls, at lower fields. The free path holds no atoms, and its barrier depends on the cell's size. It was searched with PET-MAD, on which its way between the saddles rests. The other methods have only the saddle that is highest in the main one.", "known_errors": ["The checks against measurements give mean differences, for r²SCAN+rVV10 unless another method is named. Our marks were set beforehand. A value's is in brackets, and changes between compositions or stresses have to be within 50% of their size, with 80% going the right way.", "The polarisation, against the remanent one of AlScN, AlBN, AlYN, AlGdN, GaScN and ZnMgO films: 7% off on 15 values (mark 10%); the changes are 37% off; 6 of 6 go the right way. This met our marks.", "The steepest slope of a uniform reversal's energy against its polarisation, in stress-free cells, against alloy films' coercive fields: 4.0 times as large on 9 values (mark 50%). This missed our marks. In clamped AlScN it's 6 times. Films switch by nuclei and moving walls.", "That slope's relative changes, against those of coercive fields: the changes are 39% off; 12 of 14 go the right way. This met our marks.", "Barriers have no measured values. Other dopants weren't checked, nor the effects of vacancies.", "VASP's r²SCAN+rVV10 differs by 1% on 6 barriers (of 228 meV per formula unit on average).", "In undoped crystals, on 24 barriers (of 409 meV per formula unit on average), the differences from the RPA are 3% for r²SCAN+rVV10, 4% for r²SCAN, 8% for PBEsol, 4% for LDA and 2% for HSE06.", "The free path is searched twice, the second time harder, and the lower sound one is kept. ", "Our DFT code warns that the Berry phases' mesh is coarse, but 2×2×4 k-points changed 7 polarisations by 0.2% at most.", "Another quasi-random arrangement of the dopants changed 12 uniform barriers by 4% on average, and 19 meV per formula unit at most."], "starting_state": {"r²SCAN+rVV10": {"a_A": 3.248, "c_A": 5.074, "c_over_a": 1.562, "mean_u": 0.3981, "least_and_most_buckling_of_a_column_A": [-0.08, 0.63], "volume_per_cation_site_A3": 23.18, "by_element": {"Zn": {"coordination": 3.9, "bond_A": 1.967, "bader_charge_e": 1.28}, "Mg": {"coordination": 4.0, "bond_A": 1.96, "bader_charge_e": 1.74}, "Ga": {"coordination": 4.0, "bond_A": 1.86, "bader_charge_e": 1.92}, "O": {"coordination": 3.7, "bond_A": 1.945, "bader_charge_e": -1.43}}}, "gap_eV": {"r²SCAN+rVV10": 1.85, "HSE06": 3.05}}, "uniform_reversal": {"by the layered hexagonal structure": {"motion": "Each buckled layer flattens, and buckles the other way.", "barrier_meV_per_formula_unit": {"r²SCAN+rVV10": 26.0, "r²SCAN": 32.0, "PBEsol": 28.5, "LDA": 25.4, "HSE06": 37.2}, "polarisation_uC_per_cm2": {"r²SCAN+rVV10": 73.4, "r²SCAN": 74.0, "PBEsol": 73.9, "LDA": 75.3}, "steepest_slope_as_a_field_there_and_back_MV_per_cm": {"r²SCAN+rVV10": [6.4, 4.6], "r²SCAN": [8.2, 6.3], "PBEsol": [7.6, 5.8], "LDA": [6.7, 4.8]}, "reversed_state's_energy_meV_per_formula_unit": {"r²SCAN+rVV10": 17.5, "r²SCAN": 17.0, "PBEsol": 14.4, "LDA": 15.4}, "r²SCAN+rVV10": {"anions'_mean_travel_against_the_cations_A": 1.062, "effective_charge_of_an_anion_over_that_travel_e": -2.0, "images": {"charge_switched_uC_per_cm2": [0.0, 5.4, 12.7, 23.1, 37.5, 57.1, 82.4, 103.0, 122.8, 132.3, 140.6, 147.3, 146.9], "energy_meV_per_formula_unit": [0.0, 2.8, 9.5, 16.6, 18.4, 11.2, 8.0, 19.4, 26.1, 23.7, 18.4, 16.5, 17.5], "largest_force_left_eV_per_A": 0.04}}, "top": {"r²SCAN+rVV10": {"a_A": 3.329, "c_A": 4.716, "c_over_a": 1.417, "mean_u": 0.5663, "least_and_most_buckling_of_a_column_A": [-0.54, 0.0], "volume_per_cation_site_A3": 22.63, "by_element": {"Zn": {"coordination": 4.0, "bond_A": 1.976, "bader_charge_e": 1.29}, "Mg": {"coordination": 4.1, "bond_A": 1.977, "bader_charge_e": 1.74}, "Ga": {"coordination": 3.9, "bond_A": 1.871, "bader_charge_e": 1.91}, "O": {"coordination": 3.7, "bond_A": 1.957, "bader_charge_e": -1.44}}}, "gap_eV": {"r²SCAN+rVV10": 1.93, "HSE06": 3.13}}}}, "lowest_free_path_found": {"search": "PET-MAD relaxed 10 paths, towards 1 reversed state. The one that was kept, by its r²SCAN+rVV10 top, began as the route by the layered hexagonal structure, taken as a moving front. It has 3 high summits in PET-MAD, of which r²SCAN+rVV10 refined 1.", "barrier_meV_per_formula_unit": {"r²SCAN+rVV10": 17.7, "r²SCAN": 17.5, "PBEsol": 14.9, "LDA": 15.7, "HSE06": 17.8}, "PET-MAD": {"deepest_well_on_the_way_under_both_polar_states_meV_per_formula_unit": 3}, "r²SCAN+rVV10": {"barrier_eV_per_cell": 0.85, "barrier_over_the_lowest_uniform_one": 0.68, "columns_at_the_top": {"under a fifth of the way": 0, "on their way": 0, "over four fifths of the way": 24}}, "top": {"r²SCAN+rVV10": {"a_A": 3.246, "c_A": 5.091, "c_over_a": 1.569, "mean_u": 0.6032, "least_and_most_buckling_of_a_column_A": [-0.69, -0.1], "volume_per_cation_site_A3": 23.22, "by_element": {"Zn": {"coordination": 3.9, "bond_A": 1.968, "bader_charge_e": 1.28}, "Mg": {"coordination": 3.9, "bond_A": 1.962, "bader_charge_e": 1.74}, "Ga": {"coordination": 3.9, "bond_A": 1.864, "bader_charge_e": 1.91}, "O": {"coordination": 3.7, "bond_A": 1.946, "bader_charge_e": -1.43}}}, "gap_eV": {"r²SCAN+rVV10": 1.91, "HSE06": 3.13}}}, "changes": {"from": "ZnO with Mg on 33.3% of the cation sites, stress-free", "the barrier to uniform reversal by the layered hexagonal structure, in meV per formula unit": {"r²SCAN+rVV10": -25.2, "r²SCAN": -27.8, "PBEsol": -30.8, "LDA": -31.0, "HSE06": -32.8, "methods_agree_on_the_sign": "yes"}, "the barrier on the lowest free path found, in meV per formula unit": {"r²SCAN+rVV10": -33.4, "r²SCAN": -42.3, "PBEsol": -44.4, "LDA": -40.6, "HSE06": -52.2, "methods_agree_on_the_sign": "yes"}, "the polarisation that reverses by the layered hexagonal structure, in μC/cm²": {"r²SCAN+rVV10": -9.1, "r²SCAN": -8.2, "PBEsol": -8.7, "LDA": -9.6, "methods_agree_on_the_sign": "yes"}}, "r²SCAN+rVV10_structure_at_the_top_by_the_layered_hexagonal_structure": {"cell_A": [[9.986, 0.0, 0.0], [0.0, 11.531, 0.0], [0.0, 0.0, 9.433]], "fractional_positions": {"Zn": "0.0013 0.0087 0.9276; 0.1568 0.2494 0.9405; 0.9998 0.1634 0.2167; 0.0042 0.0026 0.4834; 0.1607 0.9194 0.2037; 0.9977 0.6598 0.6889; 0.1718 0.9128 0.7006; 0.3288 0.1704 0.1911; 0.5033 0.4191 0.2486; 0.5010 0.2481 0.4563; 0.3305 0.4936 0.9518; 0.5060 0.7466 0.9516; 0.4993 0.9148 0.2001; 0.4920 0.7547 0.4540; 0.5039 0.9160 0.7053; 0.8369 0.2535 0.9496; 0.6722 0.1704 0.2050; 0.6662 0.9995 0.4454; 0.8384 0.2489 0.4662; 0.6708 0.1686 0.7069; 0.8430 0.9227 0.1945; 0.6659 0.6567 0.6774; 0.8288 0.9139 0.7092", "Mg": "0.1650 0.4166 0.2213; 0.9980 0.4968 0.9735; 0.1601 0.7517 0.9495; 0.1682 0.7509 0.4556; 0.3316 0.9969 0.9583; 0.5037 0.2531 0.9582; 0.3342 0.0033 0.4479; 0.3351 0.1667 0.7170; 0.5091 0.4138 0.6992; 0.3335 0.6628 0.1939; 0.3350 0.5008 0.4608; 0.3339 0.6664 0.7118; 0.6692 0.0013 0.9612; 0.8318 0.4187 0.2233; 0.8316 0.7482 0.9477; 0.6626 0.6646 0.2278", "Ga": "0.1661 0.2457 0.4692; 0.1580 0.4180 0.6907; 0.0011 0.6640 0.2107; 0.8295 0.4223 0.6704; 0.6687 0.4996 0.9834; 0.8349 0.7556 0.4527", "O": "0.0005 0.9971 0.2611; 0.1706 0.2496 0.2607; 0.0085 0.1686 0.4792; 0.1725 0.4064 0.4913; 0.0007 0.9848 0.7237; 0.1759 0.2651 0.7302; 0.9995 0.1661 0.0023; 0.1676 0.4127 0.9999; 0.0016 0.5077 0.2147; 0.1621 0.7438 0.2379; 0.9932 0.6822 0.4768; 0.1751 0.9150 0.4857; 0.9981 0.4925 0.7514; 0.1620 0.7426 0.7383; 0.9967 0.6687 0.0015; 0.1621 0.9168 0.9912; 0.3328 0.0021 0.2335; 0.4977 0.2484 0.2358; 0.3268 0.1664 0.5022; 0.4929 0.4108 0.4929; 0.3353 0.9968 0.7453; 0.5019 0.2491 0.7479; 0.3308 0.1676 0.9783; 0.5051 0.4231 0.9741; 0.3315 0.5017 0.2508; 0.4933 0.7497 0.2392; 0.3317 0.6672 0.4986; 0.4991 0.9208 0.4899; 0.3210 0.4959 0.7318; 0.5063 0.7445 0.7372; 0.3305 0.6653 0.9801; 0.5010 0.9134 0.9872; 0.6691 0.9973 0.2293; 0.8354 0.2500 0.2476; 0.6668 0.1621 0.4909; 0.8364 0.4140 0.4891; 0.6677 0.0008 0.7490; 0.8187 0.2741 0.7433; 0.6694 0.1681 0.9925; 0.8282 0.4178 0.0201; 0.6609 0.5000 0.2041; 0.8420 0.7486 0.2424; 0.6722 0.6843 0.4696; 0.8296 0.9124 0.4892; 0.6818 0.5011 0.7622; 0.8305 0.7413 0.7331; 0.6704 0.6636 0.0052; 0.8377 0.9146 0.9844"}}, "run_times": ["one route's r²SCAN+rVV10 relaxations and elastic bands in our DFT code, with starts and steps from PET-MAD (93 atoms): 736 s on 8 vCPUs (AMD EPYC).", "a search for paths with PET-MAD, and its r²SCAN+rVV10 saddles in our DFT code, 2 runs (93 atoms): 1,646 to 3,815 s each on 16 vCPUs (Intel Xeon).", "r²SCAN+rVV10 single points in our DFT code, with a search for lower electronic states and Bader charges (93 atoms): 808 s on 8 vCPUs (AMD EPYC).", "the phases, bands and saddle relaxed again in r²SCAN, in our DFT code, with steps from PET-MAD (93 atoms): 908 s on 8 vCPUs (AMD EPYC).", "r²SCAN single points in our DFT code, with a search for lower electronic states (93 atoms): 116 s on 8 vCPUs (AMD EPYC).", "the phases, bands and saddle relaxed again in PBEsol, in our DFT code, with steps from PET-MAD (93 atoms): 519 s on 8 vCPUs (AMD EPYC).", "PBEsol single points in our DFT code, with a search for lower electronic states (93 atoms): 87 s on 8 vCPUs (AMD EPYC).", "the phases, bands and saddle relaxed again in LDA, in our DFT code, with steps from PET-MAD (93 atoms): 675 s on 8 vCPUs (AMD EPYC).", "LDA single points in our DFT code, with a search for lower electronic states (93 atoms): 154 s on 8 vCPUs (AMD EPYC 9755).", "HSE06 single points in our DFT code, with a search for lower electronic states, 2 runs (93 atoms): 12 to 40 s each on one H100.", "r²SCAN+rVV10 single points in our DFT code, with a search for lower electronic states and Berry phases (93 atoms): 190 s on 8 vCPUs (AMD EPYC).", "r²SCAN single points in our DFT code, with a search for lower electronic states and Berry phases (93 atoms): 327 s on 8 vCPUs (Intel Xeon).", "PBEsol single points in our DFT code, with a search for lower electronic states and Berry phases (93 atoms): 149 s on 8 vCPUs (AMD EPYC 9755).", "LDA single points in our DFT code, with a search for lower electronic states and Berry phases (93 atoms): 159 s on 8 vCPUs (AMD EPYC)."]}